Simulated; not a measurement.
{"formula": "Ba2Sr3As4", "space_group": "P2_1/c", "property": "point defect", "of": {"defect": "Se on As's site", "site": ["As", "4e", 0.3954, 0.5349, 0.6785]}, "method": {"name": "DD-RSH-CAM supercell at one k-point, with the atoms held where r²SCAN+rVV10 left them after a search in PBEsol, and corrected for its size", "program": "VASP 6.6.1, with our DFT code for the band gap and the permittivities, and pydefect 0.10.1 for the correction", "known_error": "Seventeen donors' levels were 0.19 eV from measured ones on average, but the six deeper than 0.1 eV were 0.4 off and the worst 1.7."}, "notes": ["Only the nearest neighbours are listed, so longer bonds may be left out."], "caution": "Some of these results are doubtful; see the notes after them.", "values": {"host_band_gap_eV": 1.4, "stable_charges": null, "transition_levels": [{"charges": "+1/-1", "above_valence_band_eV": null, "below_conduction_band_eV": null}]}, "structure": {"cell": {"a": 8.911, "b": 8.352, "c": 8.284, "beta": 114.13}, "sites": [["Ba", "4e", 0.3058, 0.1785, 0.4529], ["Sr", "2a", 0, 0, 0], ["Sr", "4e", 0.2854, 0.6516, 0.288], ["As", "4e", 0.003, 0.1085, 0.6097], ["As", "4e", 0.3954, 0.5349, 0.6785]], "relaxed_in": "r²SCAN+rVV10", "starting_structure": "a guess, made by putting other elements into another crystal's structure, and relaxing or resizing it with learned potentials"}, "ground_state": {"method": "r²SCAN+rVV10", "program": "our DFT code", "energy_above_hull_meV_per_atom": 0, "magnetic_order": "none"}, "notes_on_the_results": {"notes": ["Charges from +1 to −1 were calculated, in a supercell of 54 atoms whose images lie 11.8 Å apart. There, at one k-point, VASP relaxed ten defect structures with PBEsol, and then, with r²SCAN+rVV10, the best at each charge that the defect held. A relaxation stops, often at its first step in the second functional, once it is predicted to gain under 4 meV more in the first or 8 meV in the second, and that gain is counted. One that runs out of steps may have up to 50 meV left. The size correction (after Kumagai and Oba) uses a static permittivity of 18 to 21 by axis. Of two sites it is on the one that is lowest at a charge of +1, by 1.19 eV in PBEsol. Its other charges were started only there, and on another site its levels may differ.", "VASP then ran DD-RSH-CAM on two of the defect's structures and on the perfect cell, with the atoms held. Those are the states that were stable in r²SCAN or might become so, and the hybrid hasn't tested any other charge. The valence-band top is the perfect cell's highest level, moved by r²SCAN's step from its k-point to the true top, and the gap of 1.4 eV is DD-RSH-CAM's by our DFT code. DD-RSH-CAM's share of exact exchange falls from 100% at short range to 12% at long range, which is the inverse of the crystal's electronic permittivity, and is half way between at 0.4 Å.", "The study in r²SCAN has these doubts. At a charge of −1, but for the move of the conduction-band bottom to HSE06's, electrons are bound hardly more deeply than in the perfect crystal, if at all, and may lie on the host. So that charge isn't counted. Whether a charge more negative than +1 is stable isn't known, since that turns on an energy that this method can't give. The hybrid ran only on its structures, so a level beside a charge of −1 isn't settled here either.", "As the Fermi level rises through the gap, the defect's charge seems to go from +1 to −1. (+1/−1) isn't settled: at a charge of 0, its electron might trap itself in so polar a crystal, and no distortion that would trap it was calculated. Whatever that state's energy, the charges +1 and −1 cross 0.90 eV above the valence-band top and 0.50 eV below the conduction-band bottom, so the donor level is at least that deep. The charge of −1 may not be stable at all, since the state at a charge of 0 may lie lower.", "Counting from the valence-band top, the study from r²SCAN+rVV10's energies, in HSE06's gap of 1.3 eV, has (+1/−1) unsettled at 0.76 eV. Not all of that study's levels are settled.", "At a charge of +1, it has 4 Sr at 3.08 to 3.27 Å and 3 Ba at 3.27 to 3.45 Å, where As had 4 Sr at 3.06 to 3.23 Å and 3 Ba at 3.23 to 3.43 Å. At a charge of −1, it has 4 Sr at 3.16 to 3.31 Å and 3 Ba at 3.28 to 3.46 Å, where As had 4 Sr at 3.06 to 3.23 Å and 3 Ba at 3.23 to 3.43 Å.", "The remaining notes are on the crystal's structure and ground state.", "At its size, the gap in r²SCAN+rVV10 is typically 20 to 40% too narrow, by our tests, and can be under half the real one."]}, "run_times": {"this_property": ["Our DFT code, r²SCAN DFPT permittivity and Born charges with their ground state (18 atoms, 40 k-points, 192-point k-mesh for the field's response in a reduced basis): 13 min on 16 vCPUs (Intel Xeon).", "Our DFT code, RPA@r²SCAN dielectric matrix at one q-point with its ground state (18 atoms, 1 k-point, 2,347 empty bands, 100 eV screening cutoff): 43 s on 16 vCPUs (AMD EPYC).", "Our DFT code, DD-RSH-CAM single point (18 atoms, 36 k-points): 5.9 min on 32 vCPUs (AMD EPYC).", "Our DFT code, DD-RSH-CAM's screened stand-in single point with band energies (18 atoms, 36 k-points, bands at 8 k-points): 9.1 min on 32 vCPUs (AMD EPYC).", "Our DFT code, r²SCAN single point (18 atoms, 16 k-points): 13 s on 4 vCPUs (Intel Xeon).", "Our DFT code, r²SCAN single point (18 atoms, 72 k-points): 20 s on 16 vCPUs (Intel Xeon).", "Our DFT code, r²SCAN single point with band energies, 4 runs (18 atoms, 16 k-points): from 10 s (bands at 20 k-points) to 20 s (bands at 55 k-points) on 16 vCPUs (Intel Xeon), summing to 61 s.", "Our DFT code, r²SCAN single point with band energies, 3 runs (18 atoms): from 24 s (16 k-points, bands at 5 k-points) to 43 s (36 k-points, bands at 4 k-points) on 4 vCPUs (Intel Xeon), summing to 92 s.", "Our DFT code, HSE06 single point with band energies (18 atoms, 36 k-points, bands at 7 k-points): 10 min on 32 vCPUs (Intel Xeon).", "Our DFT code, r²SCAN DFPT Γ-point phonons, permittivity and Born charges with their ground state (18 atoms, 40 k-points, 192-point k-mesh for the field's response in a reduced basis): 27 min on 16 vCPUs (Intel Xeon).", "pydefect, finite-size charge corrections, 11 runs: 2 to 3 s each on 4 vCPUs (AMD EPYC), summing to 26 s.", "Its runs, timed or not, include those on the perfect crystal, and the semilocal search for the defect's structures."]}}